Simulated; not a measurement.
{"formula": "MgWO4", "space_group": "P2/c", "property": "Bader charges", "method": {"name": "r²SCAN, with Bader's analysis of the density", "program": "our DFT code", "known_error": "In our tests on over 100 crystals, our DFT code's and VASP's mean charges of an element differed by 0.01 e in the median, and by about 0.3 e at most, in perchlorates, where our DFT code's match a calculation with all the electrons."}, "notes": ["A Bader charge is not an oxidation state: in a salt it's usually smaller, and in an alloy it also counts how the atoms share the space.", "Our own script averages the atoms' charges, and gives any maximum of the density on a bond between two like atoms of a non-metal or metalloid to those atoms.", "The values leave out spin–orbit coupling.", "The remaining notes are on the crystal's structure and ground state.", "A crystal with this formula and space group has been made, but this one began from another, predicted structure, and needn't have the same arrangement of atoms.", "In a wide-gap oxide of Ti, V, Nb, Ta, Mo or W, the gap in r²SCAN is typically 0 to 15% below the measured edge of absorption, by our tests."], "values": {"mean_charges_e": {"Mg": 1.78, "W": 3.14, "O": -1.23}, "mean_basin_volumes_Å3": {"Mg": 4.7, "W": 9.0, "O": 14.8}}, "structure": {"cell": {"a": 5.428, "b": 5.452, "c": 5.526, "beta": 116.69}, "sites": [["Mg", "2e", 0, 0.1315, 0.25], ["W", "2f", 0.5, 0.6497, 0.25], ["O", "4g", 0.222, 0.1359, 0.6739], ["O", "4g", 0.3104, 0.3854, 0.349]], "relaxed_in": "r²SCAN", "starting_structure": "a calculated one from the Alexandria database"}, "ground_state": {"method": "r²SCAN", "program": "our DFT code", "energy_above_hull_meV_per_atom": 51, "magnetic_order": "none"}, "notes_on_the_results": {"notes": ["The remaining notes are on the crystal's structure and ground state.", "The crystal lies 51 meV per atom above another structure of this formula, a measured one (COD 9013903) in space group P2/c too but 10% smaller in volume."]}, "run_times": {"this_property": ["Our DFT code, r²SCAN single point with Bader charges (12 atoms, 256 k-points): 18 s on 4 vCPUs (AMD EPYC)."]}}